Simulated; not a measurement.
{"formula": "Gd3ScO6", "space_group": "R-3", "property": "band gap and magnetic moments under pressure", "method": {"name": "r²SCAN, from cells of slightly less and more volume with the shape and atoms relaxed, at 0 K", "program": "dft", "known_error": "In our tests of r²SCAN on nine mostly stiff crystals without moments, the gap's dE/d ln V was on average 1.0 eV from the measured one and its dE/dP 7 meV per GPa, though a soft crystal's error per GPa can be many times that, and those tests say nothing of a magnet's slopes."}, "notes": ["The remaining notes are on the crystal's structure and ground state.", "The gap in r²SCAN is typically 20 to 30% too narrow, by our tests.", "r²SCAN can choose the wrong magnetic order, or give one to a crystal that really has none."], "structure": {"cell": {"a": 9.583, "c": 11.068}, "sites": [["Gd", "18f", 0.0409, 0.267, 0.2056], ["Sc", "3a", 0, 0, 0], ["Sc", "3b", 0, 0, 0.5], ["O", "18f", 0.0276, 0.1845, 0.8814], ["O", "18f", 0.0281, 0.2074, 0.404]], "relaxed_in": "r²SCAN", "starting_structure": "a guess, made by putting other elements into another crystal's structure, and relaxing or resizing it with learned potentials"}, "values": {"gap_slope_with_pressure_meV_per_GPa": 22.2, "gap_slope_with_log_volume_eV": -3.32, "least_direct_gap_slope_with_log_volume_eV": -3.68, "log_moment_slope_with_log_volume": 0.02, "hydrostatic_bulk_modulus_GPa": 149}, "ground_state": {"method": "r²SCAN", "program": "dft", "energy_above_hull_meV_per_atom": 0, "band_gap_eV": 4.6, "magnetic_order": "antiferromagnetic"}, "notes_on_the_results": {"notes": ["With 2% less and more volume (steps of 0.02 in ln V), and the shape and atoms relaxed, in the same magnetic order, the pressure changes by +3.11 and −2.87 GPa, which is a bulk modulus of 149 GPa. Each 1% of volume changes a by 0.29% and c by 0.42%.", "The r²SCAN gap changes by +65 meV when squeezed and by −68 meV when stretched, so dE/d ln V is −3.32 eV and dE/dP is 22.2 meV per GPa.", "The least direct gap changes by +72 meV when squeezed and by −75 meV when stretched, so its dE/d ln V is −3.68 eV and its dE/dP is 24.6 meV per GPa.", "The integral of the spin density's size, which is 2.12 μB per atom, changes by −0.04% when squeezed and by +0.04% when stretched, so d ln m/d ln V is 0.02."]}, "run_times": {"this_property": ["r²SCAN relaxation in a fixed cell, 5 runs (20 atoms, 128 k-points, spin-polarised): from 63 s (3 steps) to 3.2 min (5 steps) on 16 vCPUs (AMD EPYC), summing to 9.0 min.", "r²SCAN single point with band energies, 3 runs (20 atoms, 128 k-points, bands at 40 k-points, spin-polarised): 68 s to 1.7 min each on 16 vCPUs, summing to 4.2 min.", "Together these used 3.5 vCPU-hours."]}}